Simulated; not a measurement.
{"formula": "Sc2S3", "space_group": "C2/m", "property": "point defect", "of": {"defect": "Hf on Sc's site", "site": ["Sc", "4g", 0, 0.3328, 0]}, "method": {"name": "HSE06 supercell at one k-point, with the atoms held where r²SCAN left them after a search in PBEsol, and corrected for its size", "program": "VASP 6.6.1, with our DFT code for the band gap and the permittivities, and pydefect 0.10.1 for the correction"}, "notes": ["Charges from +1 to −1 were calculated, in a supercell of 50 atoms whose images lie 10.4 Å apart. There, at one mean-value k-point, away from Γ, VASP relaxed twelve defect structures with PBEsol, and then, with r²SCAN, the best at each charge that the defect held. A relaxation stops, often at its first step in the second functional, once it is predicted to gain under 4 meV more in the first or 8 meV in the second, and that gain is counted. One that runs out of steps may have up to 50 meV left. The size correction (after Kumagai and Oba) uses a static permittivity of 20 to 22 by axis. Of three sites it is on the one that is lowest at a charge of +1, by 0.05 and 0.13 eV in PBEsol. Its other charges were started only there, and on another site its levels may differ.", "Only the nearest neighbours are listed, so longer bonds may be left out.", "A shallow level's depth isn't the hybrid's own, since the model takes its mass and permittivity from the study in r²SCAN.", "The remaining notes are on the crystal's structure and ground state.", "The gap in r²SCAN is typically 20 to 30% too narrow, by our tests."], "caution": "Some of these results are doubtful; see the notes after them.", "structure": {"cell": {"a": 6.404, "b": 11.076, "c": 6.37, "beta": 109.55}, "sites": [["Sc", "2a", 0, 0, 0], ["Sc", "2d", 0, 0.5, 0.5], ["Sc", "4g", 0, 0.3328, 0], ["S", "4i", 0.2622, 0, 0.7556], ["S", "8j", 0.2487, 0.338, 0.7595]], "relaxed_in": "r²SCAN", "starting_structure": "a calculated one from the Materials Project"}, "values": {"host_band_gap_eV": 1.92, "stable_charges": [1, 0], "transition_levels": [{"charges": "+1/0", "above_valence_band_eV": 1.9, "below_conduction_band_eV": 0.01, "kind": "shallow donor"}]}, "ground_state": {"method": "r²SCAN", "program": "our DFT code", "energy_above_hull_meV_per_atom": 0, "magnetic_order": "none"}, "notes_on_the_results": {"notes": ["VASP then ran HSE06 on two of the defect's structures and on the perfect cell, with the atoms held. Those are the states that were stable in r²SCAN or might become so, with any other spin that lay lowest in PBEsol but that neither of the two could hold, and the hybrid hasn't tested any other charge. The valence-band top is the perfect cell's highest level, moved by r²SCAN's step from its k-point to the true top, and the gap of 1.9 eV is HSE06's by our DFT code.", "As the Fermi level rises through the gap, the defect's charge goes from +1 to 0. (+1/0) is shallow: no deeper state of its electron was found, and a hydrogen-like model with a calculated band mass of 0.47 free-electron masses binds it by roughly 0.015 eV. No negative state was found to be stable in the gap.", "Counting from the valence-band top, the study from r²SCAN's energies, in the same gap, has (+1/0) shallow, about 0.015 eV from the conduction-band bottom by a hydrogen-like model.", "At a charge of +1, it has 6 S at 2.53 to 2.57 Å, where Sc had 6 S at 2.55 to 2.62 Å.", "Where Hf has a partly filled d or f shell, its levels are less sure, since its structures and spins come from semilocal functionals, and a hybrid too can misplace such a shell. At a charge of −1 the extra electrons spread widely from each of the search's usual starting structures that settled in PBEsol, whose conduction band lies too low. So four distorted starting structures were relaxed again at a k-point where that band lies 0.41 eV higher. None gave a settled structure with those electrons localised in the gap. A DX centre isn't ruled out.", "Another form of this crystal is 4 meV per atom lower, so this one may be unstable to a distortion that this supercell can't hold."], "on_the_method": {"known_error": "Twenty donors' levels were 0.13 eV from measured ones on average, but the eight deeper than 0.1 eV were 0.3 off and the worst 1.2."}}, "run_times": {"this_property": ["Our DFT code, r²SCAN single point (10 atoms, 36 k-points): 8 s on 4 vCPUs (AMD EPYC).", "Our DFT code, HSE06 single point with band energies (10 atoms, 80 k-points, bands at 2 k-points): 86 s on 16 vCPUs (AMD EPYC).", "Our DFT code, r²SCAN single point with band energies (10 atoms, 100 k-points, bands at 4 k-points): 8 s on 4 vCPUs (AMD EPYC).", "Our DFT code, r²SCAN DFPT Γ-point phonons, permittivity and Born charges with their ground state (10 atoms, 80 k-points, further k-points of its own for the field's response): 44 s on 16 vCPUs (AMD EPYC).", "pydefect, finite-size charge corrections, 12 runs: 2 to 3 s each on 4 vCPUs (AMD EPYC), summing to 28 s.", "Its runs, timed or not, include those on the perfect crystal, and the semilocal search for the defect's structures."]}}